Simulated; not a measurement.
{"series": "on several surfaces: first OMe is adsorbed alone; and in this step it breaks at its O–C bond", "what_changes": "the surface", "about": "These values are gathered from the members' own records, and the series may have further members that aren't given here. A pair of members is compared in the methods that have both. The methods disagree on it if two put it in opposite orders, each by more than any stated margin, and it's otherwise too close to tell if one is within that margin. Signs are counted likewise. A percentage is null where the mean size is within the margin. Agreement between methods doesn't show that they're right.", "quantities": [{"quantity": "the barrier from the lowest earlier minimum on the surface to the saddle, in eV", "methods_and_checks": [{"for": ["bare Al(111)", "bare Ir(111)", "bare Mo(110)", "bare Pt(111)", "bare Ru(0001)", "bare Ta(110)"], "about": "Plane-wave PAW DFT on slabs in the DFT code, with no zero-point terms. A learned potential proposed the structures, r²SCAN+rVV10 converged them, and any other method is a single point on those. This sort of step hasn't been checked against measurements. Where 17 of our saddles' energies from the gas were set against experiments, mostly for small molecules on silicon and metals, r²SCAN+rVV10 was off by 0.38 eV on average (70% of their mean size), and too low in 16. On the same structures the error was 0.30 eV (55%) in rev-vdW-DF2, 0.28 eV (51%) in RPBE. RPBE has no dispersion term, so can put a state that dispersion binds, as it does a large adsorbed molecule, far too high. The methods' agreement is therefore also counted without it."}, {"for": ["bare Co(0001)", "bare Rh(111)"], "about": "Plane-wave PAW DFT on slabs in the DFT code, with no zero-point terms. A learned potential proposed the structures, r²SCAN+rVV10 converged them, and any other method is a single point on those. This sort of step hasn't been checked against measurements. Where 17 of our saddles' energies from the gas were set against experiments, mostly for small molecules on silicon and metals, r²SCAN+rVV10 was off by 0.38 eV on average (70% of their mean size), and too low in 16. On the same structures the error was 0.30 eV (55%) in rev-vdW-DF2, 0.28 eV (51%) in RPBE. The methods' agreement is therefore also counted without them."}], "members": [{"member": "bare Al(111)", "note": "Only a later part of the step has a saddle."}, {"member": "bare Co(0001)", "r²SCAN+rVV10": 1.57, "rev-vdW-DF2": 1.37, "RPBE": 1.44}, {"member": "bare Ir(111)", "r²SCAN+rVV10": 1.45, "rev-vdW-DF2": 1.36, "RPBE": 1.42}, {"member": "bare Mo(110)", "note": "Its own record lists a doubt.", "r²SCAN+rVV10": 1.28, "rev-vdW-DF2": 1.18, "RPBE": 1.17}, {"member": "bare Pt(111)", "note": "Its own record lists a doubt.", "r²SCAN+rVV10": 1.48, "rev-vdW-DF2": 1.37, "RPBE": 1.39}, {"member": "bare Rh(111)", "note": "Its own record lists a doubt.", "r²SCAN+rVV10": 1.47, "rev-vdW-DF2": 1.37, "RPBE": 1.44}, {"member": "bare Ru(0001)", "r²SCAN+rVV10": 1.35, "rev-vdW-DF2": 1.27, "RPBE": 1.35}, {"member": "bare Ta(110)", "r²SCAN+rVV10": 1.1, "rev-vdW-DF2": 1.07, "RPBE": 0.97}], "agreement": {"margin": 0.03, "rev-vdW-DF2 against r²SCAN+rVV10": {"on_each_member's_sign": {"agree": 7, "disagree": 0}, "on_each_pair's_order": {"agree": 15, "disagree": 0, "too_close_to_tell": 6}, "mean_difference": -0.101, "mean_absolute_difference_as_percent_of_the_mean_size": 7.3, "mean_absolute_difference_in_changes_between_members_as_percent_of_their_mean_size": 30.1}, "RPBE against r²SCAN+rVV10": {"on_each_member's_sign": {"agree": 7, "disagree": 0}, "on_each_pair's_order": {"agree": 16, "disagree": 0, "too_close_to_tell": 5}, "mean_difference": -0.0743, "mean_absolute_difference_as_percent_of_the_mean_size": 5.4, "mean_absolute_difference_in_changes_between_members_as_percent_of_their_mean_size": 34.7}}}, {"quantity": "the largest rise on the whole way from the reactants to the products, any desorption included, in eV", "methods_and_checks": [{"for": ["bare Al(111)", "bare Ir(111)", "bare Mo(110)", "bare Pt(111)", "bare Ru(0001)", "bare Ta(110)"], "about": "Plane-wave PAW DFT on slabs in the DFT code, with no zero-point terms. A learned potential proposed the structures, r²SCAN+rVV10 converged them, and any other method is a single point on those. This sort of step hasn't been checked against measurements. Where 17 of our saddles' energies from the gas were set against experiments, mostly for small molecules on silicon and metals, r²SCAN+rVV10 was off by 0.38 eV on average (70% of their mean size), and too low in 16. On the same structures the error was 0.30 eV (55%) in rev-vdW-DF2, 0.28 eV (51%) in RPBE. RPBE has no dispersion term, so can put a state that dispersion binds, as it does a large adsorbed molecule, far too high. The methods' agreement is therefore also counted without it."}, {"for": ["bare Co(0001)", "bare Rh(111)"], "about": "Plane-wave PAW DFT on slabs in the DFT code, with no zero-point terms. A learned potential proposed the structures, r²SCAN+rVV10 converged them, and any other method is a single point on those. This sort of step hasn't been checked against measurements. Where 17 of our saddles' energies from the gas were set against experiments, mostly for small molecules on silicon and metals, r²SCAN+rVV10 was off by 0.38 eV on average (70% of their mean size), and too low in 16. On the same structures the error was 0.30 eV (55%) in rev-vdW-DF2, 0.28 eV (51%) in RPBE. The methods' agreement is therefore also counted without them."}], "members": [{"member": "bare Al(111)", "note": "Only a later part of the step has a saddle."}, {"member": "bare Co(0001)", "r²SCAN+rVV10": 1.57, "rev-vdW-DF2": 1.37, "RPBE": 1.44}, {"member": "bare Ir(111)", "r²SCAN+rVV10": 1.45, "rev-vdW-DF2": 1.36, "RPBE": 1.42}, {"member": "bare Mo(110)", "note": "Its own record lists a doubt.", "r²SCAN+rVV10": 1.28, "rev-vdW-DF2": 1.18, "RPBE": 1.17}, {"member": "bare Pt(111)", "note": "Its own record lists a doubt.", "r²SCAN+rVV10": 1.48, "rev-vdW-DF2": 1.37, "RPBE": 1.39}, {"member": "bare Rh(111)", "note": "Its own record lists a doubt.", "r²SCAN+rVV10": 1.47, "rev-vdW-DF2": 1.37, "RPBE": 1.44}, {"member": "bare Ru(0001)", "r²SCAN+rVV10": 1.35, "rev-vdW-DF2": 1.27, "RPBE": 1.35}, {"member": "bare Ta(110)", "r²SCAN+rVV10": 1.1, "rev-vdW-DF2": 1.07, "RPBE": 0.97}], "agreement": {"margin": 0.03, "rev-vdW-DF2 against r²SCAN+rVV10": {"on_each_member's_sign": {"agree": 7, "disagree": 0}, "on_each_pair's_order": {"agree": 15, "disagree": 0, "too_close_to_tell": 6}, "mean_difference": -0.101, "mean_absolute_difference_as_percent_of_the_mean_size": 7.3, "mean_absolute_difference_in_changes_between_members_as_percent_of_their_mean_size": 30.1}, "RPBE against r²SCAN+rVV10": {"on_each_member's_sign": {"agree": 7, "disagree": 0}, "on_each_pair's_order": {"agree": 16, "disagree": 0, "too_close_to_tell": 5}, "mean_difference": -0.0743, "mean_absolute_difference_as_percent_of_the_mean_size": 5.4, "mean_absolute_difference_in_changes_between_members_as_percent_of_their_mean_size": 34.7}}}, {"quantity": "the reaction energy, in eV", "methods_and_checks": [{"for": ["bare Al(111)", "bare Ir(111)", "bare Mo(110)", "bare Pt(111)", "bare Ru(0001)", "bare Ta(110)"], "about": "Plane-wave PAW DFT on slabs in the DFT code, with no zero-point terms. A learned potential proposed the structures, r²SCAN+rVV10 converged them, and any other method is a single point on those. This sort of step hasn't been checked against measurements. Where 17 of our saddles' energies from the gas were set against experiments, mostly for small molecules on silicon and metals, r²SCAN+rVV10 was off by 0.38 eV on average (70% of their mean size), and too low in 16. On the same structures the error was 0.30 eV (55%) in rev-vdW-DF2, 0.28 eV (51%) in RPBE. RPBE has no dispersion term, so can put a state that dispersion binds, as it does a large adsorbed molecule, far too high. The methods' agreement is therefore also counted without it."}, {"for": ["bare Co(0001)", "bare Rh(111)"], "about": "Plane-wave PAW DFT on slabs in the DFT code, with no zero-point terms. A learned potential proposed the structures, r²SCAN+rVV10 converged them, and any other method is a single point on those. This sort of step hasn't been checked against measurements. Where 17 of our saddles' energies from the gas were set against experiments, mostly for small molecules on silicon and metals, r²SCAN+rVV10 was off by 0.38 eV on average (70% of their mean size), and too low in 16. On the same structures the error was 0.30 eV (55%) in rev-vdW-DF2, 0.28 eV (51%) in RPBE. The methods' agreement is therefore also counted without them."}], "members": [{"member": "bare Al(111)", "note": "Its own record lists a doubt.", "r²SCAN+rVV10": -1.76, "rev-vdW-DF2": -1.76, "RPBE": -1.78}, {"member": "bare Co(0001)", "r²SCAN+rVV10": -0.41, "rev-vdW-DF2": -0.48, "RPBE": -0.25}, {"member": "bare Ir(111)", "r²SCAN+rVV10": -0.56, "rev-vdW-DF2": -0.49, "RPBE": -0.44}, {"member": "bare Mo(110)", "note": "Its own record lists a doubt.", "r²SCAN+rVV10": -1.57, "rev-vdW-DF2": -1.41, "RPBE": -1.31}, {"member": "bare Pt(111)", "note": "Its own record lists a doubt.", "r²SCAN+rVV10": -0.37, "rev-vdW-DF2": -0.33, "RPBE": -0.36}, {"member": "bare Rh(111)", "note": "Its own record lists a doubt.", "r²SCAN+rVV10": -0.23, "rev-vdW-DF2": -0.17, "RPBE": -0.02}, {"member": "bare Ru(0001)", "r²SCAN+rVV10": -1.11, "rev-vdW-DF2": -0.96, "RPBE": -0.74}, {"member": "bare Ta(110)", "r²SCAN+rVV10": -2.1, "rev-vdW-DF2": -1.8, "RPBE": -1.72}], "agreement": {"margin": 0.03, "rev-vdW-DF2 against r²SCAN+rVV10": {"on_each_member's_sign": {"agree": 8, "disagree": 0}, "on_each_pair's_order": {"agree": 27, "disagree": 0, "too_close_to_tell": 1}, "mean_difference": 0.0888, "mean_absolute_difference_as_percent_of_the_mean_size": 10.5, "mean_absolute_difference_in_changes_between_members_as_percent_of_their_mean_size": 15.5}, "RPBE against r²SCAN+rVV10": {"on_each_member's_sign": {"agree": 7, "disagree": 0, "too_close_to_tell": 1}, "on_each_pair's_order": {"agree": 26, "disagree": 2}, "mean_difference": 0.186, "mean_absolute_difference_as_percent_of_the_mean_size": 18.9, "mean_absolute_difference_in_changes_between_members_as_percent_of_their_mean_size": 21.1}}}]}